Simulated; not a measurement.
{"formula": "Ca3Hf2ZrAs6", "space_group": "C2/m", "property": "plasma frequency and Fermi velocity", "method": {"name": "r²SCAN", "program": "The DFT code and BoltzTraP2 26.3.1", "known_error": "In our tests on 28 metals, its plasma frequencies missed the measured ones by 13% in the median and were mostly too high, most of all in the magnets Fe and FeSn, at 1.7 and 2.6 times the measured."}, "notes": ["BoltzTraP2 interpolated the bands from 251 irreducible k-points. The sums over the Fermi surface are at 300 K, without spin–orbit coupling. The plasma frequency is Drude's, unscreened. All electrons are taken to have one mean free path λ, which isn't calculated. Correlations that make electrons heavier are left out."], "values": {"plasma_frequency_eV": 2.04, "rms_fermi_velocity_1e5_m_per_s": 5.68, "resistivity_times_mean_free_path_1e-16_ohm_m2": 68.7, "lowest_plasma_frequency_eV": 1.76, "highest_plasma_frequency_eV": 2.18, "resistivity_times_mean_free_path_along_best_axis_1e-16_ohm_m2": 61.3, "resistivity_times_mean_free_path_along_worst_axis_1e-16_ohm_m2": 88.3}, "structure": {"cell": {"a": 6.836, "b": 11.848, "c": 7.149, "beta": 108.61}, "sites": [["Ca", "2a", 0, 0, 0], ["Ca", "4g", 0, 0.3342, 0], ["Hf", "4h", 0, 0.1668, 0.5], ["Zr", "2d", 0, 0.5, 0.5], ["As", "4i", 0.2392, 0, 0.7245], ["As", "8j", 0.2428, 0.3322, 0.7248]], "relaxed_in": "r²SCAN", "starting_structure": "a calculated one from the Alexandria database"}, "ground_state": {"method": "r²SCAN", "program": "dft", "energy_above_hull_meV_per_atom": 0, "magnetic_order": "none"}, "notes_on_the_results": {"notes": ["The plasma frequency is 2.18 eV along b, 2.16 along a and 1.76 normal to the ab plane, with a root mean square of 2.04. On their own k-mesh, these sums have 0.11 states per eV and atom at the Fermi level.", "The resistivity times λ is 61.3 × 10⁻¹⁶ Ω m² along b, 62.2 along a and 88.3 normal to the ab plane, with a harmonic mean of 68.7."]}, "run_times": {"this_property": ["r²SCAN single point with band energies, 3 runs (12 atoms, 180 k-points): from 20 s (bands at 88 k-points) to 28 s (bands at 320 k-points) on 16 vCPUs (AMD EPYC), summing to 70 s.", "BoltzTraP2, band interpolation and Boltzmann transport, 2 runs (12 atoms, 6 bands): 4 s (88 irreducible k-points) and 4 s (251 irreducible k-points) on 4 vCPUs (AMD EPYC).", "Together these used 19 vCPU-minutes."]}}